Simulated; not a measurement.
{"formula": "YFe3", "space_group": "R-3m", "property": "orbital make-up of the electronic states", "method": {"name": "r²SCAN, with Löwdin's projections of the states", "program": "our DFT code", "known_error": "In our tests on 61 crystals, our DFT code and VASP agreed within 0.05 eV on a centre and 1 point on a share nine times in ten, but another choice of orbitals often changes a share by 10 to 60% of itself, and typically moves a centre by 0.1 eV, or by 0.3 for an early metal's d and 0.7 for a metal's p."}, "notes": ["Our DFT code projects the states on free atoms' orbitals, made orthogonal by Löwdin's method, and our own script averages over energy, so counts and shares are approximate.", "A shell's centre is the mean energy of the middle 80% of its filled states, over all its element's atoms, and its marks are the means around their 10% and 90% points. Its count includes its share of the bonds, so a formally empty shell has one too.", "Energies are from the Fermi level, and states are counted down to −12 eV, or −17 for Y 4d. A shell may have gaps between its marks, so its centre is a mean and needn't be a level. Weight in a distant band can pull a mark far out, and the centre too.", "Densities of states are of both spins, and are converged to about 5%, except beside narrow peaks and in dips. Those at the Fermi level are averaged over about 0.1 eV, so beside a steep edge they take in its tail.", "The rest of the states lies in shells that aren't named, such as most elements' outer s, or in no orbital, as between the atoms. Most metals' empty p shells aren't projected on, so their neighbours' counts and shares take in part of that weight.", "The d shell of Y is wide enough to take in part of the neighbours' states, so its weight in the filled states and at the Fermi level can be too high.", "The remaining notes are on the crystal's structure and ground state.", "r²SCAN puts the magnetic metals Cr, Fe and Co too low in energy beside many of their compounds, so one that has been made can seem unstable, most of all where that element is among its competing phases.", "r²SCAN can give a metal moments that are too large, or that the real one lacks, and can choose the wrong order."], "values": {"filled_shells": {"Y 4d": {"electrons_per_atom": 2.3, "centre_eV": -1.86, "lower_mark_eV": -4.2, "upper_mark_eV": -0.3}, "Fe 3d": {"electrons_per_atom": 6.8, "centre_eV": -2.24, "lower_mark_eV": -3.9, "upper_mark_eV": -0.6}}, "states_at_the_fermi_level_per_eV_per_atom": 0.58, "mean_states_per_eV_per_atom_in_ranges_from_the_fermi_level": {"−1.5 to 0 eV": 1.38, "−0.3 to 0 eV": 1.14, "0 to 0.3 eV": 0.49, "0 to 1.5 eV": 0.67}, "shares_at_the_fermi_level_percent": {"Fe 3d": 63, "Y 4d": 14, "the rest": 23}, "states_at_the_fermi_level_per_eV_per_atom_of_its_element": {"Y 4d": 0.32, "Fe 3d": 0.49}}, "structure": {"cell": {"a": 5.188, "c": 24.366}, "sites": [["Y", "3a", 0, 0, 0], ["Y", "6c", 0, 0, 0.1421], ["Fe", "3b", 0, 0, 0.5], ["Fe", "6c", 0, 0, 0.3325], ["Fe", "18h", 0.1653, 0.8347, 0.4136]], "relaxed_in": "r²SCAN", "starting_structure": "a calculated one from the Materials Project"}, "ground_state": {"method": "r²SCAN", "program": "our DFT code", "energy_above_hull_meV_per_atom": 28, "magnetic_order": "ferrimagnetic"}, "notes_on_the_results": {"notes": ["Within 1.5 eV of the Fermi level the density of states, per eV and atom and averaged over about 0.1 eV, is highest (1.61) at −0.90 eV. Within 1.5 eV of the Fermi level it is lowest (0.48) at +0.10 eV."]}, "run_times": {"this_property": ["Our DFT code, r²SCAN single point with density of states (12 atoms, 8×8×8 k-mesh, 15×15×15 k-mesh for the density of states, spin-polarised): 85 s on 16 vCPUs (AMD EPYC)."]}}